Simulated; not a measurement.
{"property": "how strain changes a point defect's energies", "host": "fcc Ir", "formula": "Ir", "defect": "Y on a site of Ir", "symbol": "Y_Ir", "method": "Plane-wave PAW DFT, in a supercell of 108 sites with 6×6×6 k-points, Methfessel–Paxton smearing of 0.2 eV and the defect's own symmetry, at 0 K and without vibrations, dispersion or spin–orbit coupling. It started on that site and was rattled and relaxed, and no other site was searched. PBEsol relaxed the atoms to 0.005 eV/Å without strain, and to 0.01 at each strain of the series. r²SCAN and RPBE each moved the atoms again, without strain. Each method has its own lattice and elastic constants, and its cutoff's middle is 390 eV in PBEsol, 570 eV in r²SCAN and 390 eV in RPBE. Each relaxed cell was searched for lower electronic states of that symmetry. A strained one starts from the unstrained structure and magnetic order, so another form may come lower under strain. Dipoles come from the stress less the perfect supercell's, averaged over the defect's own symmetry.", "known_error": "On about 4×4×4 k-points the main method (PBEsol, or RPBE in Fe, Co and Ni) missed 63 measured volumes of solutes and vacancies in elemental metals by just over 25% of their mean size on average, with every clear sign right, which narrowly fails a mark that was set beforehand. It was worst in iron and for both vacancies that were checked, whose contractions came out about twice the measured ones. No compound was checked. The series' departures from straight lines depend on the k-mesh, and are unsure.", "definitions": "Strain and stress are positive in tension. The conventional cell's a lies along x and its b in the plane of x and y, and tensors are listed as xx, yy, zz, yz, xz and xy. The elastic dipole is minus the formation energy's slope in the strain, with the atoms' chemical potentials fixed. The relaxation volume is that energy's slope in the pressure, where 1 Å³ is 6.24 meV/GPa. It's the crystal's change of volume at a fixed number of sites. An atom's listed neighbours are only its nearest, and may leave out bonds that are over about a tenth longer. Under biaxial strain the crystal is a film on the named plane with a free face, and under uniaxial stress a bar along the named direction with free sides, both by linear elasticity.", "notes": [], "host_crystal": {"space_group": "Fm-3m", "a_b_c_Å": {"PBEsol": [3.83, 3.83, 3.83], "r²SCAN": [3.845, 3.845, 3.845], "RPBE": [3.886, 3.886, 3.886]}, "volume_per_atom_Å3": {"PBEsol": 14.05, "r²SCAN": 14.21, "RPBE": 14.67}, "bulk_modulus_GPa": {"PBEsol": 387, "r²SCAN": 378, "RPBE": 332}, "elastic_constants_in_PBEsol_GPa": {"C11": 649, "C12": 257, "C44": 286}}, "structure_in_PBEsol": {"point_group_within_0.04_Å": "m-3m", "in_words": "One Y has 12 Ir at 2.77 Å, and lies on a site of Ir, which in the perfect crystal has 12 neighbours at a mean 2.71 Å.", "nearest_atoms_Å": ["Y 0.00 0.00 0.00", "Ir 1.96 1.96 0.00", "Ir 1.96 0.00 1.96", "Ir 1.96 0.00 -1.96", "Ir -1.96 1.96 0.00", "Ir -1.96 -1.96 0.00", "Ir 0.00 -1.96 -1.96", "Ir -1.96 0.00 1.96", "Ir 0.00 1.96 1.96", "Ir 0.00 -1.96 1.96", "Ir 1.96 -1.96 0.00", "Ir -1.96 0.00 -1.96", "Ir 0.00 1.96 -1.96"]}, "Bader_charges_and_volumes_in_PBEsol": "Y +1.49 e and 11.0 Å³", "elastic_dipole_eV": {"PBEsol": [18.1, 18.1, 18.1, 0.0, 0.0, 0.0], "r²SCAN": [19.3, 19.3, 19.3, 0.0, 0.0, 0.0], "RPBE": [17.7, 17.7, 17.7, 0.0, 0.0, 0.0]}, "relaxation_volume_Å3": {"PBEsol": 7.5, "r²SCAN": 8.2, "RPBE": 8.5}, "slopes_of_the_formation_energy": {"meV_per_%_of_biaxial_strain": {"(1 1 1)": {"PBEsol": -269, "r²SCAN": -287, "RPBE": -265}}, "meV_per_%_of_strain_under_uniaxial_stress": {"[1 0 0]": {"PBEsol": -78, "r²SCAN": -84, "RPBE": -79}}}, "agreement_of_the_methods": "Each of the defect's volumes and slopes has 3 methods. Of the 3 that aren't close to zero, they agree on every sign, and their range is a median 8% of the largest size.", "series_in_PBEsol": {"hydrostatic_pressure": {"volume_change_%": [-1.5, 0.0, 1.5], "pressure_GPa": [6.04, 0.0, -5.57], "defect": {"change_in_formation_energy_meV": [271, 0, -271], "mean_distance_from_Y_to_its_12_nearest_Ir_Å": [2.75, 2.767, 2.785]}}, "biaxial_strain_on_(1 1 1)": {"strain_%": [-2.0, -1.0, 0.0, 1.0, 2.0], "stress_GPa": [-19.63, -9.21, 0.0, 8.11, 15.22], "volume_change_per_unit_strain": 1.49, "defect": {"change_in_formation_energy_meV": [534, 268, 0, -271, -547], "mean_distance_from_Y_to_its_12_nearest_Ir_Å": [2.734, 2.75, 2.767, 2.785, 2.805]}}, "uniaxial_stress_along_[1 0 0]": {"strain_%": [-1.0, 0.0, 1.0], "stress_GPa": [-5.1, 0.0, 4.96], "volume_change_per_unit_strain": 0.43, "defect": {"change_in_formation_energy_meV": [75, 0, -81], "mean_distance_from_Y_to_its_12_nearest_Ir_Å": [2.762, 2.767, 2.772]}}}, "run_times": ["PBEsol relaxation, in the DFT code (108 atoms): 40 s on 32 vCPUs (AMD EPYC).", "PBEsol relaxation and search for lower states of the perfect supercell, in the DFT code (108 atoms): 84 s on 32 vCPUs (AMD EPYC).", "PBEsol relaxation and search for lower states, in the DFT code (108 atoms): 292 s on 32 vCPUs (AMD EPYC).", "PBEsol relaxations and searches for lower states under strain of the perfect supercell, in the DFT code, 3 runs (108 atoms): 140 to 717 s each on 32 vCPUs (AMD EPYC).", "PBEsol relaxations and searches for lower states under strain, in the DFT code, 3 runs (108 atoms): 503 to 1,415 s each on 32 vCPUs (AMD EPYC, Intel Xeon).", "r²SCAN relaxation and search for lower states of the perfect supercell, in the DFT code (108 atoms): 157 s on 32 vCPUs (AMD EPYC).", "r²SCAN relaxation and search for lower states, in the DFT code (108 atoms): 722 s on 32 vCPUs (AMD EPYC).", "RPBE relaxation and search for lower states of the perfect supercell, in the DFT code (108 atoms): 80 s on 32 vCPUs (AMD EPYC).", "RPBE relaxation and search for lower states, in the DFT code (108 atoms): 247 s on 32 vCPUs (AMD EPYC)."]}